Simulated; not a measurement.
{"material": "amorphous SiO₂/largely crystalline HfO₂ with an oxide layer of 75% Zr and 25% Ca", "family": "dipole layers between amorphous silica and largely crystalline hafnia", "design": {"dopant": "Zr", "codopant": "Ca", "share": 25}, "added_cations_1e14_per_cm2": {"Ca": 1.81, "Zr": 5.44}, "method": "Learned potentials made this structure. NEP89 quenched the two films, and PET-MAD relaxed them, and then, with every mass set to 25 u, melted the middle of the stack at 5000 K, held it at 3200 K for 4.5 ps, cooled it to 1400 K in 9 ps and then to 100 K, and relaxed it. r²SCAN at 500 eV (PAW, Γ point, dipole correction) then relaxed it for up to 12 steps, towards 0.12 eV/Å. Atoms tagged 0 stayed where the potentials put them, and those tagged 2 moved as one body. The undoped stacks' and crystalline oxides' values were calculated beforehand in the DFT code, with the same PAW files. A threshold shift is the vacuum step of a blank, which is the same stack with a layer of HfO₂, less this stack's.", "check_against_measurements": "This method missed its check: for six elements, differences between mean shifts were 0.32 V off, where 0.25 was allowed and predicting no change gives 0.44. That supports a large change's direction, and not its size. The other quantities are unchecked. No measured shift was compared for Ca. No measured shift was compared for Zr.", "limits": "There is no silicon channel, gate metal or fixed charge, and the layer was put at the interface by hand. The potentials have no explicit long-range electrostatics. PET-MAD's energies favour large dipoles more than r²SCAN's do, so it probably exaggerates differences between layers. The slab's free faces can set its gap. The melt's height is fixed by an assumed volume for each oxide, which the added thickness mostly repeats.", "note": "This is one small glass. Its step scatters from glass to glass by 0.6 to 1.2 V, depending on the layer, so only the mean of many is a prediction. A state's shares are as the DFT code divides it among the atoms, and another division would give other shares.", "zero_of_the_shifts": "The blank only adds HfO₂ to HfO₂, which should shift nothing, yet its vacuum step lies 0.26 ± 0.05 V from that of the stack with no layer, for an unknown cause. So the zero of these shifts is unsure by about that much, and those from the blank were mostly more negative than the measured ones.", "threshold_shift_of_all_cells_V": {"mean": -0.308, "standard_error": 0.065, "cells": 126, "mean_from_the_stack_with_no_layer": -0.053}, "r2SCAN": {"vacuum_step_hafnia_less_silica_eV": -0.185, "slab_gap_eV": 3.675, "highest_filled_state_shares": {"Si": 0.0, "O": 0.94, "Hf": 0.05, "Ca": 0.0, "Zr": 0.0}, "lowest_empty_state_shares": {"Si": 0.0, "O": 0.46, "Hf": 0.53, "Ca": 0.0, "Zr": 0.0}, "threshold_shift_V": -0.975, "largest_force_left_eV_per_angstrom": 0.106, "dopants": {"Ca": {"effective_coordination_number": 5.67, "oxygen_bond_angstrom": 2.395, "share_of_its_oxygens_on_Si": 0.09, "share_of_its_oxygens_on_Hf": 0.91}, "Zr": {"effective_coordination_number": 4.69, "oxygen_bond_angstrom": 2.056, "share_of_its_oxygens_on_Si": 0.21, "share_of_its_oxygens_on_Hf": 0.79}}, "Si_O_Si_bridges": 44, "oxygens_on_one_Si": 8, "O_O_bonds": 0}, "structure_from_the_learned_potentials": {"cell_angstrom": [10.5, 10.5, 30.0], "elements": "Si Si O O Si O Si O Si Si O O O O O O Si O O Si O O Si O O O O O Si O O O O Si O O Si Si O O Si O Si Si O O Si Si O O O O O O Si O O O O O O O Si O O Si O Si Si O O Si O O O O O O Hf O Hf O O O Hf O O O O O O O Hf O O Hf O O O Hf O Hf Hf Hf Hf O Hf O Hf Hf O Hf O O O O O Hf O O Hf Hf O O Hf Hf O O O O O O O O O Hf Hf O O O Hf O Hf Hf O O Ca Zr Zr O O O O O O O O Zr O Zr Zr O Ca O O Zr", "tags": "0101000011100001110111100100111111100110000111000101011000111001111011102221111221112111112212221111212212212112212121122121211112111222112111121111111111111111111111", "positions_angstrom": [[4.026, 0.804, 6.427], [8.015, 3.948, 11.977], [7.85, 9.579, 5.581], [7.612, 6.852, 10.182], [6.425, 9.243, 6.338], [7.815, 1.216, 8.795], [9.622, 6.257, 6.256], [5.628, 2.714, 9.074], [4.679, 7.981, 11.065], [2.804, 2.594, 11.072], [3.654, 4.779, 13.214], [0.784, 2.546, 5.736], [5.471, 4.987, 5.787], [0.204, 5.222, 5.556], [9.85, 6.064, 7.875], [5.199, 7.674, 9.551], [6.949, 2.148, 9.805], [1.732, 9.893, 9.761], [6.724, 6.075, 7.848], [6.29, 6.484, 9.317], [10.356, 4.444, 10.008], [3.555, 3.893, 10.459], [0.367, 4.181, 11.521], [9.876, 7.841, 5.909], [8.093, 5.905, 5.746], [4.506, 9.499, 11.466], [2.8, 4.302, 5.675], [1.184, 4.244, 7.749], [7.399, 6.954, 11.783], [6.437, 1.254, 11.047], [1.585, 6.25, 9.442], [2.365, 1.847, 9.71], [7.16, 2.914, 12.919], [4.711, 4.029, 9.356], [5.644, 5.172, 9.996], [3.598, 0.368, 7.96], [8.024, 10.09, 8.704], [1.795, 6.745, 10.967], [5.827, 7.317, 12.09], [4.524, 2.376, 6.271], [1.084, 0.961, 6.039], [5.212, 10.276, 5.954], [9.383, 9.387, 6.151], [8.653, 9.619, 11.714], [8.401, 8.112, 12.374], [3.733, 1.927, 12.187], [1.238, 4.073, 6.137], [2.177, 0.593, 8.749], [4.113, 4.438, 7.928], [5.622, 1.17, 13.633], [6.049, 7.687, 5.94], [3.325, 7.091, 11.341], [2.629, 0.649, 5.558], [8.034, 9.547, 10.221], [6.832, 1.295, 12.615], [6.734, 9.429, 7.941], [9.28, 9.691, 7.756], [1.032, 0.646, 7.627], [7.79, 3.397, 10.456], [1.401, 3.005, 11.76], [0.854, 7.994, 11.264], [10.432, 10.447, 5.458], [4.257, 4.004, 6.37], [7.968, 0.162, 12.761], [7.59, 5.459, 12.361], [1.132, 9.594, 11.247], [10.141, 10.171, 11.521], [0.467, 5.274, 8.769], [3.491, 1.152, 16.115], [6.497, 7.328, 15.446], [2.041, 10.078, 12.448], [6.55, 6.152, 6.254], [5.463, 9.755, 23.73], [7.929, 8.336, 22.388], [2.914, 9.879, 23.844], [1.666, 9.879, 20.251], [7.661, 9.776, 16.164], [10.497, 1.07, 21.711], [9.154, 0.429, 16.908], [10.437, 9.906, 23.887], [9.765, 1.332, 23.534], [7.915, 4.206, 17.643], [0.188, 8.227, 21.864], [2.93, 4.796, 18.91], [9.532, 4.67, 23.401], [7.564, 2.416, 20.737], [2.531, 1.676, 17.284], [4.177, 0.663, 19.521], [5.865, 4.607, 14.958], [0.299, 4.659, 21.8], [3.025, 6.536, 23.771], [7.953, 4.484, 22.217], [2.068, 1.068, 19.059], [0.529, 2.995, 23.68], [8.398, 6.362, 23.862], [6.685, 9.94, 22.161], [7.363, 10.264, 20.292], [3.734, 2.405, 15.122], [4.86, 0.457, 16.615], [1.962, 5.408, 14.187], [5.493, 1.28, 21.925], [0.685, 4.626, 19.49], [4.168, 8.218, 23.282], [1.858, 2.991, 22.155], [4.207, 9.051, 19.434], [2.681, 8.245, 21.868], [1.57, 9.942, 22.237], [5.746, 3.496, 19.393], [4.22, 1.032, 23.535], [9.113, 1.21, 20.019], [6.862, 6.344, 20.233], [9.59, 8.011, 23.439], [0.338, 6.422, 23.743], [5.281, 5.093, 21.715], [2.759, 4.783, 21.927], [9.663, 3.13, 19.694], [5.746, 1.722, 24.542], [4.701, 5.217, 19.688], [0.02, 0.816, 18.56], [8.616, 2.942, 24.243], [6.894, 6.31, 22.344], [8.008, 4.299, 19.635], [8.004, 0.852, 22.813], [0.509, 4.438, 17.564], [4.288, 4.919, 23.436], [6.881, 5.547, 16.458], [8.674, 5.517, 15.444], [3.84, 7.136, 19.384], [1.3, 6.567, 20.122], [3.444, 2.996, 23.605], [1.71, 2.777, 20.11], [7.825, 1.224, 18.359], [9.321, 2.024, 15.882], [5.517, 6.748, 23.718], [2.698, 1.127, 22.013], [1.652, 6.446, 22.173], [5.712, 9.146, 16.142], [5.174, 8.688, 21.356], [5.976, 4.275, 24.222], [3.898, 7.932, 16.449], [3.189, 6.232, 17.416], [5.256, 5.677, 17.778], [0.884, 8.274, 19.168], [6.806, 2.789, 23.303], [9.386, 5.677, 19.652], [7.91, 7.098, 17.549], [4.738, 6.759, 14.255], [4.847, 3.339, 13.878], [1.887, 8.792, 15.999], [1.73, 7.386, 14.533], [2.73, 0.027, 15.15], [5.872, 8.898, 18.38], [9.488, 8.82, 19.136], [0.582, 4.208, 14.671], [2.457, 9.463, 18.11], [3.153, 5.306, 15.727], [10.47, 9.449, 16.208], [3.873, 10.456, 13.162], [9.562, 3.839, 12.37], [7.657, 7.982, 19.169], [6.083, 1.528, 19.599], [4.873, 9.13, 14.264], [8.818, 7.843, 15.538], [1.378, 7.261, 17.445], [1.179, 5.567, 11.988], [9.742, 3.978, 16.153]]}, "structure_after_r2SCAN": {"cell_angstrom": [10.5, 10.5, 30.0], "elements": "Si Si O O Si O Si O Si Si O O O O O O Si O O Si O O Si O O O O O Si O O O O Si O O Si Si O O Si O Si Si O O Si Si O O O O O O Si O O O O O O O Si O O Si O Si Si O O Si O O O O O O Hf O Hf O O O Hf O O O O O O O Hf O O Hf O O O Hf O Hf Hf Hf Hf O Hf O Hf Hf O Hf O O O O O Hf O O Hf Hf O O Hf Hf O O O O O O O O O Hf Hf O O O Hf O Hf Hf O O Ca Zr Zr O O O O O O O O Zr O Zr Zr O Ca O O Zr", "tags": "0101000011100001110111100100111111100110000111000101011000111001111011102221111221112111112212221111212212212112212121122121211112111222112111121111111111111111111111", "positions_angstrom": [[4.026, 0.804, 6.427], [8.02, 3.885, 12.002], [7.85, 9.579, 5.581], [7.641, 6.785, 10.187], [6.425, 9.243, 6.338], [7.815, 1.216, 8.795], [9.622, 6.257, 6.256], [5.628, 2.714, 9.074], [4.704, 7.913, 11.116], [2.826, 2.538, 11.095], [3.64, 4.589, 13.226], [0.784, 2.546, 5.736], [5.471, 4.987, 5.787], [0.204, 5.222, 5.556], [9.85, 6.064, 7.875], [5.234, 7.668, 9.589], [6.936, 2.132, 9.81], [1.765, 9.888, 9.773], [6.724, 6.075, 7.848], [6.304, 6.466, 9.328], [10.36, 4.421, 9.997], [3.578, 3.843, 10.484], [0.372, 4.127, 11.506], [9.876, 7.841, 5.909], [8.093, 5.905, 5.746], [4.52, 9.413, 11.568], [2.8, 4.302, 5.675], [1.184, 4.244, 7.749], [7.43, 6.89, 11.79], [6.418, 1.217, 11.033], [1.595, 6.227, 9.449], [2.362, 1.853, 9.698], [7.168, 2.832, 12.926], [4.704, 4.017, 9.362], [5.636, 5.161, 9.991], [3.598, 0.368, 7.96], [8.024, 10.09, 8.704], [1.821, 6.683, 10.99], [5.859, 7.227, 12.107], [4.524, 2.376, 6.271], [1.084, 0.961, 6.039], [5.212, 10.276, 5.954], [9.383, 9.387, 6.151], [8.689, 9.566, 11.694], [8.429, 8.061, 12.345], [3.726, 1.826, 12.204], [1.238, 4.073, 6.137], [2.177, 0.593, 8.749], [4.113, 4.438, 7.928], [5.648, 1.033, 13.625], [6.049, 7.687, 5.94], [3.36, 6.995, 11.353], [2.629, 0.649, 5.558], [8.055, 9.516, 10.204], [6.836, 1.224, 12.594], [6.734, 9.429, 7.941], [9.28, 9.691, 7.756], [1.032, 0.646, 7.627], [7.775, 3.371, 10.472], [1.408, 2.954, 11.756], [0.909, 7.951, 11.277], [10.432, 10.447, 5.458], [4.257, 4.004, 6.37], [7.999, 0.122, 12.717], [7.63, 5.405, 12.388], [1.177, 9.553, 11.262], [10.174, 10.116, 11.5], [0.467, 5.274, 8.769], [3.506, 0.868, 16.218], [6.492, 7.063, 15.522], [2.064, 10.009, 12.489], [6.55, 6.152, 6.254], [5.428, 9.331, 23.798], [7.894, 7.912, 22.456], [2.879, 9.454, 23.911], [1.645, 9.457, 20.317], [7.67, 9.474, 16.241], [10.474, 0.669, 21.777], [9.179, 0.122, 16.975], [10.402, 9.482, 23.954], [9.73, 0.908, 23.601], [7.912, 3.88, 17.673], [0.15, 7.797, 21.936], [2.922, 4.409, 18.947], [9.497, 4.245, 23.468], [7.54, 1.991, 20.806], [2.558, 1.371, 17.401], [4.168, 0.26, 19.605], [5.846, 4.39, 14.995], [0.264, 4.244, 21.862], [2.99, 6.112, 23.839], [7.918, 4.06, 22.284], [2.064, 0.674, 19.146], [0.494, 2.571, 23.748], [8.363, 5.937, 23.929], [6.65, 9.516, 22.228], [7.334, 9.838, 20.35], [3.743, 2.074, 15.159], [4.888, 0.192, 16.721], [1.954, 5.18, 14.224], [5.458, 0.855, 21.992], [0.666, 4.229, 19.555], [4.133, 7.794, 23.35], [1.823, 2.567, 22.222], [4.182, 8.66, 19.511], [2.646, 7.821, 21.935], [1.535, 9.517, 22.305], [5.753, 3.1, 19.435], [4.185, 0.608, 23.602], [9.101, 0.819, 20.092], [6.84, 5.96, 20.302], [9.555, 7.587, 23.506], [0.303, 5.997, 23.81], [5.25, 4.662, 21.775], [2.724, 4.359, 21.995], [9.637, 2.732, 19.733], [5.711, 1.298, 24.61], [4.686, 4.803, 19.736], [0.021, 0.431, 18.632], [8.581, 2.517, 24.31], [6.859, 5.886, 22.412], [7.995, 3.897, 19.68], [7.969, 0.427, 22.88], [0.487, 4.132, 17.621], [4.253, 4.495, 23.504], [6.875, 5.257, 16.534], [8.653, 5.24, 15.506], [3.849, 6.744, 19.424], [1.283, 6.169, 20.172], [3.41, 2.572, 23.673], [1.696, 2.384, 20.176], [7.832, 0.845, 18.429], [9.352, 1.721, 15.951], [5.482, 6.324, 23.786], [2.663, 0.703, 22.081], [1.617, 6.021, 22.241], [5.728, 8.863, 16.238], [5.142, 8.277, 21.417], [5.942, 3.85, 24.29], [3.908, 7.594, 16.498], [3.182, 5.87, 17.471], [5.232, 5.283, 17.82], [0.866, 7.875, 19.23], [6.771, 2.365, 23.37], [9.362, 5.277, 19.718], [7.871, 6.781, 17.648], [4.734, 6.566, 14.308], [4.797, 3.15, 13.943], [1.913, 8.493, 16.088], [1.78, 7.145, 14.567], [2.737, -0.256, 15.264], [5.842, 8.559, 18.439], [9.475, 8.43, 19.218], [0.544, 4.007, 14.692], [2.464, 9.108, 18.176], [3.135, 4.982, 15.752], [10.489, 9.137, 16.289], [3.879, 10.328, 13.294], [9.574, 3.764, 12.353], [7.627, 7.645, 19.287], [6.066, 1.125, 19.648], [4.886, 8.948, 14.334], [8.838, 7.537, 15.665], [1.383, 6.923, 17.485], [1.187, 5.503, 11.991], [9.737, 3.687, 16.193]]}, "run_times": ["melt and quench of 2 cells with the learned potential PET-MAD, 64 runs (166 atoms): 1,982 to 6,646 s each on 4 vCPUs (AMD EPYC, Intel Xeon).", "r²SCAN relaxation, 126 runs (166 atoms): 110 to 870 s each on 16 vCPUs (AMD EPYC, Intel Xeon).", "HSE06 single point, 4 runs (166 atoms): 451 to 991 s each on 16 vCPUs (AMD EPYC, Intel Xeon)."]}